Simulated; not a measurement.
{"formula": "PrRh2P2", "space_group": "P4/nmm", "property": "orbital make-up of the electronic states", "method": {"name": "r²SCAN, with Löwdin's projections of the states", "program": "our DFT code", "known_error": "In our tests on 61 crystals, our DFT code and VASP agreed within 0.05 eV on a centre and 1 point on a share nine times in ten, but another choice of orbitals often changes a share by 10 to 60% of itself, and typically moves a centre by 0.1 eV, or by 0.3 for an early metal's d and 0.7 for a metal's p."}, "notes": ["Our DFT code projects the states on free atoms' orbitals, made orthogonal by Löwdin's method, and our own script averages over energy, so counts and shares are approximate.", "A shell's centre is the mean energy of the middle 80% of its filled states, over all its element's atoms, and its marks are the means around their 10% and 90% points. Its count includes its share of the bonds, so a formally empty shell has one too.", "Energies are from the Fermi level, and states are counted down to −12 eV, or −17 for Pr 5d and P 3p. A shell may have gaps between its marks, so its centre is a mean and needn't be a level. Weight in a distant band can pull a mark far out, and the centre too.", "Densities of states are of both spins, and are converged to about 5%, except beside narrow peaks and in dips. Those at the Fermi level are averaged over about 0.1 eV, so beside a steep edge they take in its tail.", "The rest of the states lies in shells that aren't named, such as most elements' outer s, or in no orbital, as between the atoms. Most metals' empty p shells aren't projected on, so their neighbours' counts and shares take in part of that weight.", "The d shell of Pr is wide enough to take in part of the neighbours' states, so its weight in the filled states and at the Fermi level can be too high.", "The remaining notes are on the crystal's structure and ground state.", "Pr is calculated as trivalent, with its 4f electrons held in the core, so their moment and levels are left out. Its PAW file is pslibrary's, regenerated with an added f projector that was set by agreement with VASP."], "caution": "The crystal's structure or ground state is in some doubt; see the notes after the results.", "values": {"filled_shells": {"Pr 5d": {"electrons_per_atom": 2.3, "centre_eV": -2.95, "lower_mark_eV": null, "upper_mark_eV": -0.5}, "Rh 4d": {"electrons_per_atom": 8.3, "centre_eV": -3.35, "lower_mark_eV": -5.9, "upper_mark_eV": -1.3}, "P 3p": {"electrons_per_atom": 3.5, "centre_eV": -4.57, "lower_mark_eV": -6.7, "upper_mark_eV": -1.1}}, "states_at_the_fermi_level_per_eV_per_atom": 0.46, "mean_states_per_eV_per_atom_in_ranges_from_the_fermi_level": {"−1.5 to 0 eV": 0.52, "−0.3 to 0 eV": 0.49, "0 to 0.3 eV": 0.48, "0 to 1.5 eV": 0.36}, "shares_at_the_fermi_level_percent": {"Rh 4d": 47, "Pr 5d": 23, "P 3p": 22, "the rest": 8}, "states_at_the_fermi_level_per_eV_per_atom_of_its_element": {"Pr 5d": 0.54, "Rh 4d": 0.54, "P 3p": 0.25}}, "structure": {"origin_choice": 2, "cell": {"a": 4.173, "c": 9.573}, "sites": [["Pr", "2c", 0.25, 0.25, 0.258], ["Rh", "2a", 0.75, 0.25, 0], ["Rh", "2c", 0.25, 0.25, 0.6102], ["P", "2b", 0.75, 0.25, 0.5], ["P", "2c", 0.25, 0.25, 0.8626]], "relaxed_in": "r²SCAN", "starting_structure": "a calculated one from the Materials Project"}, "ground_state": {"method": "r²SCAN", "program": "our DFT code", "energy_above_hull_meV_per_atom": 8, "magnetic_order_without_4f_moments": "none"}, "notes_on_the_results": {"notes": ["Part of Pr 5d lies far down, among the s bands, which pull its lower mark down to −9.0 eV, so that isn't given as a value.", "Within 1.5 eV of the Fermi level the density of states, per eV and atom and averaged over about 0.1 eV, is highest (0.74) at the lower end of that range. Within 1.5 eV of the Fermi level it is lowest (0.25) at +1.35 eV.", "The remaining notes are on the crystal's structure and ground state.", "Learned potentials relaxed some other structures of this formula and put them higher, and DFT didn't calculate them, so one may still be lower."]}, "run_times": {"this_property": ["Our DFT code, r²SCAN single point with density of states (10 atoms, 324 k-points, 1,792-point k-mesh for the density of states): 14 s on 16 vCPUs (AMD EPYC)."]}}